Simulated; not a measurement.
{"formula": "Cu", "space_group": "Fm-3m", "property": "relaxed structure and ground state", "method": {"name": "HSEsol", "program": "dft", "in_general": "The crystal is relaxed with density functional theory in a plane-wave PAW code, using HSEsol, a hybrid of PBEsol with a quarter of exact exchange at short range, with spin. DFT starts from a learned potential's guess (PET-MAD or PET-OMat) where that lies near the starting structure, and from the starting structure too where the guess goes far. A few collinear magnetic orders are tried wherever a moment survives, and the relaxation keeps the starting symmetry unless such an order lowers it. All this is at 0 K, for perfectly ordered crystals, without zero-point energy, spin–orbit coupling, a Hubbard U or long-range dispersion forces. Here r²SCAN relaxes each crystal first and searches its magnetic orders. HSEsol then relaxes it again on a coarser k-mesh, and its energy is corrected to the usual mesh by the change that r²SCAN shows between the two. In HSE06, where we tested it, that leaves an error of about 2 meV per atom in an insulator, and up to 20 in a metal. Where both functionals give a crystal no moments and a gap of over 0.15 eV, and r²SCAN shows that the coarser mesh displaces its structure, that is corrected in the same way.", "caveats": ["HSEsol keeps HSE06's screening length, which HSE06's authors chose partly by its agreement with 13 solids' measured band gaps."]}, "notes": ["HSEsol began from r²SCAN's result, and ran on a coarser k-mesh. Its energy is corrected to the usual mesh by the change that r²SCAN shows between the two, which in a metal leaves it uncertain by 5 to 20 meV per atom."], "values": {"volume_Å3_per_atom": 11.48, "density_g_per_cm3": 9.19, "formation_energy_eV_per_atom": 0.0, "band_gap_eV": 0.0, "magnetic_order": "none"}, "structure": {"cell": {"a": 3.581}, "sites": [["Cu", "4a", 0, 0, 0]], "relaxed_in": "HSEsol", "starting_structure": "a measured one from the Crystallography Open Database", "before_relaxation": {"space_group": "Fm-3m", "cell": {"a": 3.613}, "sites": [["Cu", "4a", 0, 0, 0]]}}, "measured": ["Measured at 293 K: a = 3.613 Å (Suh et al., Journal of Materials Science, 1988; COD 9013014). The relaxed volume is 2.6% smaller."], "notes_on_the_results": {"notes": ["Relaxed Cu: space group Fm-3m, 1 atom in the primitive cell, 11.48 Å³ per atom, 9.19 g/cm³", "Neighbours: Cu has 12 Cu at 2.53 Å [cuboctahedron].", "Formation energy: 0.000 eV per atom, from fcc Cu (space group Fm-3m).", "Magnetism: no moments. No lower state with moments came from a search in r²SCAN.", "r²SCAN had relaxed the crystal to 11.44 Å³ per atom.", "Band gap (HSEsol): none, so it is a metal."]}, "run_times": {"this_calculation": ["r²SCAN single point, 5 runs (1 atom): from 1 s (9×9×9 k-mesh, spin-polarised) to 3 s (17×17×17 k-mesh, spin-polarised, light settings) on 4 vCPUs, summing to 8 s.", "r²SCAN relaxation, 2 runs (1 atom): 4 s (20×20×20 k-mesh, 4 steps) and 4 s (26×26×26 k-mesh, 2 steps) on 4 vCPUs (Intel Xeon).", "HSEsol relaxation (1 atom, 16×16×16 k-mesh, 4 steps): 88 s on 16 vCPUs (AMD EPYC).", "Together these used 25 vCPU-minutes."]}}